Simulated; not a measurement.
{"molecule": "Si(OEt)4", "what": "How tetraethoxysilane (TEOS) ionises, takes up an electron and breaks into ions, in the gas", "formula": "C8H20O4Si", "ligands": {"OEt": "ethoxo"}, "about": "Each species is calculated as one molecule in vacuum, in its lowest form found. Molecules are chosen to fill series, and some have never been made.", "series": ["The ions of M(OEt)4, in the gas", "The ions of Si(OEt)3X, in the gas", "The ions of SiX4, in the gas", "The ions of SiH₄₋ₙ(OEt)ₙ, in the gas", "The ions of SiMe₄₋ₙ(OEt)ₙ, in the gas", "The ions of SiF₄₋ₙ(OEt)ₙ, in the gas", "The ions of SiCl₄₋ₙ(OEt)ₙ, in the gas", "The ions of Si(NMe2)₄₋ₙ(OEt)ₙ, in the gas", "The ions of Si(OH)₄₋ₙ(OEt)ₙ, in the gas", "The ions of Si(OMe)₄₋ₙ(OEt)ₙ, in the gas", "The ions of Si(OEt)ₙ, in the gas", "Ions by the loss of OEt from M(OEt)4, in the gas", "Ions by the loss of OEt from Si(OEt)3X, in the gas", "Ions by the loss of X from Si(OEt)3X, in the gas", "Ions by the loss of X from SiX4, in the gas", "Ions by the loss of OEt from SiH₄₋ₙ(OEt)ₙ, in the gas", "Ions by the loss of OEt from SiMe₄₋ₙ(OEt)ₙ, in the gas", "Ions by the loss of OEt from Si(OH)₄₋ₙ(OEt)ₙ, in the gas", "Ions by the loss of OEt from Si(OEt)ₙ, in the gas"], "method": {"program": "PySCF 2.15.1, with density fitting. Our own code converges most of its orbitals, by direct minimisation, moves the atoms, and does some of its sums in a faster order.", "structures": "Relaxed in ωB97X-D3(BJ) and def2-TZVP (def2-SVP on C and H past 12 atoms), with core potentials beyond Kr, and with diffuse s and p functions for an anion. Differences of its forces gave the harmonic vibrations. Hirshfeld's charges and spins rest on spherical, spin-restricted Hartree–Fock atoms in their ground configurations, with fractional fillings.", "search": "A neutral's shapes, conformers and spins were searched with the learned potential OrbMol-v2, and then with DFT. Each ion was relaxed in its likely spins, first in def2-SVP, from the neutral's structure, from forms that the potential proposed and, with up to 8 atoms, from stretched and bent ones. It's the lowest form that any start reached, even if its bonds changed. Other isomers weren't searched for, and may lie lower.", "energies": "Differences of single points on those structures, with all electrons and scalar relativity (X2C), in x2c-TZVPPall with diffuse s, p and d functions (on H, x2c-TZVPall with a diffuse s). Each electronic state is the lowest found in ωB97X-D3(BJ), and the other methods start from it. Open shells are unrestricted, and so is a singlet where that was found to lower it. The main method is ωB97M-V, whose VV10 term is added after convergence, and B2GP-PLYP is a double hybrid. Each species has the spin that is lowest in ωB97M-V, unless all three other functionals put another lower. PBE0, and r²SCAN more so, tend to spread a hole or an extra electron too widely, which makes such ions too stable. An anion counts only if it holds its electron, in ωB97M-V and at its own structure, since the energy of one that doesn't depends on the basis.", "shared_terms": "Every method's value includes the same spin–orbit shift, from two-component X2C with Boettger's screening, in a split-valence basis, with 30% exact and 70% non-collinear Slater exchange, whose spin part is scaled where a transition metal's spin would otherwise change. In tests that scaling itself lowered a state by up to 0.14 eV (2% of an ionisation energy), and which states had it isn't recorded. The shift can also miss much of a degenerate level's lowering, which matters most in small radicals of heavy metals. Adiabatic values and thresholds are for 0 K, with the same unscaled zero-point energies. Vertical ones have none. An affinity is positive where the anion lies below the neutral.", "neutrals_whose_search_was_refined_in_PBE0-D3(BJ)_in_dft": ["Si(OEt)4", "Si(OEt)3", "OEt"]}, "checks_against_measurements": ["On 58 measured vertical ionisation energies of main-group molecules (all closed-shell, and mostly halides, hydrides and organics), ωB97M-V is off by a mean of 0.14 eV (1.3%), which passes the limit of 3% that was set beforehand, as do its trends. It had no case like this one, so this counts as unchecked.", "On 34 measured adiabatic ionisation energies of main-group molecules (mostly small hydrides, halides and alkyls, and none of Ga, In, Sn or Zn), ωB97M-V is off by a mean of 0.16 eV (1.6%), which passes the limit of 3% that was set beforehand, as do its trends. It had no case like this one, so this counts as unchecked.", "On 16 measured thresholds of dissociative ionisation (of halomethanes, three hydrides and three carbonyls), ωB97M-V is off by a mean of 0.25 eV (2.1%), which passes the limit of 3% that was set beforehand, as do its trends. It had no case like this one, so this counts as unchecked.", "Vertical affinities and the other thresholds have no check of their own."], "check_of_the_search": "120 of these molecules, of up to 25 atoms, were drawn at random and calculated again from other starts, with twice the search. Of 63 main-group ones, 59 kept their ionisation energies and adiabatic affinity within 0.05 eV (about 0.5% of an ionisation energy), and in 1 a value changed by over 0.2 eV or only one search found the ion. Of 57 with a transition metal, 54 kept their ionisation energies and adiabatic affinity within 0.05 eV (about 0.5% of an ionisation energy), and in none a value changed by over 0.2 eV or only one search found the ion.", "check_in_a_second_code": "Psi4 1.11 repeated ωB97M-V's single points for 56 small molecules drawn at random, from its own first guess and with no search for the electronic state. Of 99 adiabatic ionisation energies and affinities, 88 agree within 0.02 eV (about 0.2% of an ionisation energy, or 1% of an affinity), and 9 differ by over 0.1 eV. In 8 of those Psi4's total energies are the higher, as they would be if it stopped in a higher state. The median difference is 0.3 meV. ", "doubts": ["Some of these results are doubtful; see the notes after them."], "ionisation": {"vertical_ionisation_energy": {"eV": {"ωB97M-V": 10.04, "PBE0-D3(BJ)": 9.45, "r²SCAN-D4": 8.97, "B2GP-PLYP-D3(BJ)": 9.95}, "agreement": "They agree on its sign, and span 1.07 eV (11% of ωB97M-V's).", "of_which_eV": {"spin–orbit": 0.0}}, "adiabatic_ionisation_energy": {"eV": {"ωB97M-V": 9.3, "PBE0-D3(BJ)": 9.07, "r²SCAN-D4": 8.8, "B2GP-PLYP-D3(BJ)": 9.36}, "agreement": "They agree on its sign, and span 0.56 eV (6% of ωB97M-V's).", "of_which_eV": {"zero-point": -0.07, "spin–orbit": 0.0}}, "the_ion's_relaxation_from_the_neutral's_structure_in_ωB97M-V_eV": -0.67, "the_orbital_that_is_emptied_in_ωB97M-V": {"percent_on": {"O 2p": 74, "C 2p": 17, "H 1s": 7}, "rms_radius_Å": 2.0, "without_that_electron_it_is_a": "doublet"}}, "attachment": {"notes": ["At the neutral's structure, Si(OEt)4⁻ isn't bound in these calculations, so no vertical affinity is given.", "No form of Si(OEt)4⁻ was found that holds its electron and lies less than 1 eV above Si(OEt)4, in ωB97X-D3(BJ) and without zero-point energy."]}, "breaking": {"a_threshold_is": "The least energy that an electron has to bring, for two parts at rest in their lowest forms. An ion can appear later than that, since no barrier or rate of breaking is calculated, and attachment happens only at the molecule's resonances, which aren't calculated either. A negative threshold means that the step gives out energy. To break a bond into neutrals or an ion pair, an electron usually has to excite the molecule first, which can take several eV more than the energy given. Only the breaks that are listed were calculated, and another, such as one within a ligand or the loss of H2 or HX, may need less.", "breaks": [{"parts": [{"species": "Si(OEt)3", "name": "triethoxosilicon", "spins": {"Si(OEt)3": "doublet", "Si(OEt)3⁺": "singlet", "Si(OEt)3⁻": "singlet"}, "in_ωB97M-V_eV": {"adiabatic ionisation energy": 5.68, "adiabatic electron affinity": 1.59}}, {"species": "OEt", "name": "ethoxyl radical", "spins": {"OEt": "doublet", "OEt⁺": "singlet", "OEt⁻": "singlet"}, "in_ωB97M-V_eV": {"adiabatic ionisation energy, to OEt⁺ (rearranged)": 6.28, "adiabatic electron affinity": 1.55}, "notes": ["OEt⁺ has 1 stretched or broken C–H bond (1.89 Å) and 1 new O–H contact at a bonding distance (0.98 Å).", "In the search's def2-SVP, the lowest form with the neutral's bonds is a triplet 3.9 eV higher, which may not be a minimum."]}], "thresholds": [{"bond dissociation energy at 0 K": "Si(OEt)4 → Si(OEt)3 + OEt", "eV": {"ωB97M-V": 5.36, "PBE0-D3(BJ)": 5.01, "r²SCAN-D4": 4.94, "B2GP-PLYP-D3(BJ)": 5.31}, "agreement": "They agree on its sign, and span 0.42 eV (8% of ωB97M-V's).", "of_which_eV": {"zero-point": -0.25, "spin–orbit": 0.0}}, {"dissociative ionisation": "e⁻ + Si(OEt)4 → Si(OEt)3⁺ + OEt + 2 e⁻", "eV": {"ωB97M-V": 11.04, "PBE0-D3(BJ)": 10.89, "r²SCAN-D4": 10.86, "B2GP-PLYP-D3(BJ)": 11.03}, "agreement": "They agree on its sign, and span 0.18 eV (2% of ωB97M-V's).", "of_which_eV": {"zero-point": -0.21, "spin–orbit": 0.0}, "dissociation_energy_of_Si(OEt)4⁺_into_these_in_ωB97M-V_eV": 1.74}, {"dissociative ionisation": "e⁻ + Si(OEt)4 → Si(OEt)3 + OEt⁺ (rearranged) + 2 e⁻", "eV": {"ωB97M-V": 11.64, "PBE0-D3(BJ)": 11.42, "r²SCAN-D4": 11.38, "B2GP-PLYP-D3(BJ)": 11.6}, "agreement": "They agree on its sign, and span 0.26 eV (2% of ωB97M-V's).", "of_which_eV": {"zero-point": -0.13, "spin–orbit": 0.0}, "dissociation_energy_of_Si(OEt)4⁺_into_these_in_ωB97M-V_eV": 2.34}, {"dissociative attachment": "e⁻ + Si(OEt)4 → Si(OEt)3⁻ + OEt", "eV": {"ωB97M-V": 3.77, "PBE0-D3(BJ)": 3.67, "r²SCAN-D4": 3.67, "B2GP-PLYP-D3(BJ)": 3.97}, "agreement": "They agree on its sign, and span 0.30 eV (8% of ωB97M-V's).", "of_which_eV": {"zero-point": -0.32, "spin–orbit": 0.0}}, {"dissociative attachment": "e⁻ + Si(OEt)4 → Si(OEt)3 + OEt⁻", "eV": {"ωB97M-V": 3.82, "PBE0-D3(BJ)": 3.55, "r²SCAN-D4": 3.45, "B2GP-PLYP-D3(BJ)": 3.71}, "agreement": "They agree on its sign, and span 0.37 eV (10% of ωB97M-V's).", "of_which_eV": {"zero-point": -0.24, "spin–orbit": 0.0}}, {"ion pair": "e⁻ + Si(OEt)4 → Si(OEt)3⁺ + OEt⁻ + e⁻", "eV": {"ωB97M-V": 9.5, "PBE0-D3(BJ)": 9.43, "r²SCAN-D4": 9.36, "B2GP-PLYP-D3(BJ)": 9.42}, "agreement": "They agree on its sign, and span 0.14 eV (1% of ωB97M-V's).", "of_which_eV": {"zero-point": -0.2, "spin–orbit": 0.0}}]}], "notes": ["In ωB97M-V the lowest dissociative ionisation here is e⁻ + Si(OEt)4 → Si(OEt)3⁺ + OEt + 2 e⁻, at 11.04 eV. It's the lowest in the other methods too.", "In ωB97M-V the lowest dissociative attachment here is e⁻ + Si(OEt)4 → Si(OEt)3⁻ + OEt, at 3.77 eV. Another is lower in PBE0-D3(BJ), r²SCAN-D4 and B2GP-PLYP-D3(BJ)."]}, "structures": [{"species": "Si(OEt)4", "spin": "singlet", "in_ωB97X-D3(BJ)": {"parts": [{"part": "Si", "count": 1, "Hirshfeld_charge_e": 0.54}, {"part": "OEt", "count": 4, "distances_Å": {"Si–O": 1.63}, "Hirshfeld_charge_e": -0.14}], "angles_degrees": {"O–Si–O": [106, 116]}, "zero_point_energy_eV": 7.852, "atoms_Å": "Si 0.000 0.000 0.000; C -1.728 -2.858 0.329; C -2.152 -1.588 -0.391; O -1.035 -0.871 -0.910; H -1.093 -2.624 1.198; H -1.156 -3.514 -0.345; H -2.613 -3.409 0.685; H -2.726 -0.934 0.287; H -2.798 -1.831 -1.250; C 0.360 2.605 2.081; C -0.374 1.299 2.340; O -0.901 0.737 1.142; H 0.722 3.035 3.029; H 1.227 2.444 1.421; H -0.307 3.336 1.598; H 0.296 0.570 2.825; H -1.231 1.467 3.013; C 2.037 -2.590 -0.665; C 2.323 -1.368 0.193; O 1.140 -0.851 0.796; H 1.557 -3.380 -0.067; H 1.365 -2.336 -1.499; H 2.974 -2.991 -1.084; H 3.009 -1.628 1.016; H 2.804 -0.579 -0.409; C -0.669 2.822 -1.691; C 0.190 1.648 -2.133; O 0.796 0.985 -1.027; H -0.072 3.545 -1.114; H -1.091 3.338 -2.568; H -1.502 2.482 -1.055; H -0.411 0.926 -2.710; H 1.011 1.995 -2.781"}}, {"species": "Si(OEt)4⁺", "spin": "doublet", "⟨S²⟩_in_ωB97M-V": 0.75, "starts_relaxed": {"by the learned potential": 38, "by DFT": 3}, "in_ωB97X-D3(BJ)": {"parts": [{"part": "Si", "count": 1, "Hirshfeld_charge_e": 0.59, "Hirshfeld_spin": 0.01}, {"part": "OEt", "count": 2, "distances_Å": {"Si–O": 1.589}, "Hirshfeld_charge_e": -0.02, "Hirshfeld_spin": 0.03}, {"part": "OEt", "count": 1, "distances_Å": {"Si–O": 1.783}, "Hirshfeld_charge_e": 0.45, "Hirshfeld_spin": 0.9}, {"part": "OEt", "count": 1, "distances_Å": {"Si–O": 1.599}, "Hirshfeld_charge_e": -0.01, "Hirshfeld_spin": 0.0}], "angles_degrees": {"O–Si–O": [101, 103, 114, 120]}, "zero_point_energy_eV": 7.78, "atoms_Å": "Si 0.000 0.000 0.000; C -2.294 -2.053 1.054; C -1.858 -1.994 -0.397; O -1.212 -0.743 -0.711; H -2.975 -1.221 1.293; H -1.425 -2.022 1.733; H -2.829 -2.995 1.248; H -2.719 -2.062 -1.076; H -1.162 -2.811 -0.642; C 0.713 2.327 2.438; C -0.293 1.108 2.559; O -0.800 0.926 1.298; H 1.070 2.498 3.464; H 1.543 2.054 1.775; H 0.183 3.210 2.060; H 0.281 0.230 2.894; H -1.112 1.413 3.229; C 2.002 -2.400 -0.794; C 2.289 -1.429 0.333; O 1.072 -0.831 0.846; H 1.345 -3.215 -0.455; H 1.530 -1.892 -1.652; H 2.942 -2.846 -1.152; H 2.756 -1.935 1.190; H 2.956 -0.616 0.004; C -1.057 2.802 -1.555; C 0.041 1.859 -2.002; O 0.638 1.173 -0.873; H -0.673 3.541 -0.836; H -1.453 3.348 -2.425; H -1.894 2.252 -1.096; H -0.340 1.103 -2.705; H 0.867 2.400 -2.484"}}], "notes_on_the_results": {"doubts": ["OEt keeps 1 imaginary mode, of up to 64i cm⁻¹, which pushing the atoms that way didn't remove."]}, "run_times": ["ωB97X-D3(BJ) relaxations of a neutral species, with its vibrations, and its single points in four functionals and with spin–orbit coupling, and its ions at that structure, its Hartree–Fock orbitals and its dipole in small fields, in PySCF (33 atoms): 3,343 s on 16 vCPUs (AMD EPYC).", "search over the ions' shapes, conformers and spins, with the learned potential OrbMol-v2, 3 runs (8 to 33 atoms): 68 to 509 s each on 4 vCPUs (AMD EPYC, Intel Xeon).", "ωB97X-D3(BJ) relaxations of a cation, with its vibrations, and its single points in four functionals and with spin–orbit coupling, in PySCF (33 atoms): 4,355 s on 16 vCPUs (AMD EPYC).", "ωB97X-D3(BJ) relaxations of an anion, in PySCF (33 atoms): 1,723 s on 16 vCPUs (AMD EPYC).", "ωB97X-D3(BJ) relaxations of a neutral species, with its vibrations, and its single points in four functionals and with spin–orbit coupling, and its ions at that structure, its Hartree–Fock orbitals and its dipole in small fields, in PySCF (25 atoms): 2,395 s on 8 vCPUs (AMD EPYC).", "ωB97X-D3(BJ) relaxations of a cation, with its vibrations, and its single points in four functionals and with spin–orbit coupling, in PySCF (25 atoms): 1,357 s on 8 vCPUs (AMD EPYC).", "ωB97X-D3(BJ) relaxations of an anion, with its vibrations, and its single points in four functionals and with spin–orbit coupling, in PySCF (25 atoms): 1,851 s on 8 vCPUs (AMD EPYC).", "ωB97X-D3(BJ) relaxations of a neutral species, with its vibrations, and its single points in four functionals and with spin–orbit coupling, and its ions at that structure, its Hartree–Fock orbitals and its dipole in small fields, in PySCF (8 atoms): 363 s on 4 vCPUs (AMD EPYC).", "ωB97X-D3(BJ) relaxations of a cation, with its vibrations, and its single points in four functionals and with spin–orbit coupling, in PySCF (8 atoms): 271 s on 4 vCPUs (AMD EPYC).", "ωB97X-D3(BJ) relaxations of an anion, with its vibrations, and its single points in four functionals and with spin–orbit coupling, in PySCF (8 atoms): 289 s on 4 vCPUs (AMD EPYC)."]}